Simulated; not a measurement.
{"formula": "SrCaNp2O8", "space_group": "C2/m", "property": "orbital make-up of the electronic states", "method": {"name": "r²SCAN+U (U = 1 eV on Np), with Löwdin's projections of the states", "program": "dft", "known_error": "We haven't tested it with a U on an f shell, and without a U another choice of orbitals often changes a share by 10 to 60% of itself, and typically moves a centre by 0.1 eV, or by 0.3 for an early metal's d and 0.7 for a metal's p."}, "notes": ["The DFT code projects the states on free atoms' orbitals, made orthogonal by Löwdin's method, and our own script averages over energy, so counts and shares are approximate.", "A shell's centre is the mean energy of the middle 80% of its filled states, over all its element's atoms, and its marks are the means around their 10% and 90% points. Its count includes its share of the bonds, so a formally empty shell has one too.", "What a shell has below the lowest energy that is counted, as in the 2s bands of N, O and F, is left out, so its count can be short.", "Energies are from the valence-band top, and states are counted down to −12 eV. A shell may have gaps between its marks, so its centre is a mean and needn't be a level. Weight in a distant band can pull a mark far out, and the centre too.", "The U lowers the filled states of the shell that it acts on and raises the empty ones, so these figures depend on its size.", "In reality the 5f states of Np are much changed by spin–orbit coupling and by correlation, which are left out, so their figures are only a rough guide.", "The shares of the highest filled and the lowest empty state are means over any states that are degenerate with them. Those within 0.3 eV can differ, since a flatter band nearby can outweigh that state.", "The rest of the states lies in shells that aren't named, such as most elements' outer s, or in no orbital, as between the atoms. Most metals' empty p shells aren't projected on, so their neighbours' counts and shares take in part of that weight.", "The empty d shells of Sr and Ca are projected on for the shares, and not for the counts.", "The d shells of Sr, Ca and Np are wide enough to take in part of the neighbours' states, so their weight in the filled states can be too high.", "The remaining notes are on the crystal's structure and ground state.", "The ground state's moments on neptunium are the spins alone, without the orbital moments that spin–orbit coupling brings. The real moments on neptunium, and their order, may be quite different, or they may vanish.", "With spin–orbit coupling a gap in r²SCAN+U is usually too narrow, so it needn't be nearer the real one than the gap without.", "r²SCAN+U can choose the wrong magnetic order, or give one to a crystal that really has none."], "caution": "The crystal's structure or ground state is in some doubt; see the notes after the results.", "structure": {"cell": {"a": 6.404, "b": 4.185, "c": 12.056, "beta": 99.01}, "sites": [["Sr", "2a", 0, 0, 0], ["Ca", "2d", 0, 0.5, 0.5], ["Np", "4i", 0.251, 0, 0.7424], ["O", "4i", 0.058, 0, 0.2169], ["O", "4i", 0.1828, 0, 0.5796], ["O", "4i", 0.3215, 0, 0.9062], ["O", "4i", 0.4384, 0, 0.2993]], "relaxed_in": "r²SCAN+U (U = 1 eV on Np)", "starting_structure": "a calculated one, made by putting other elements into a structure from the Materials Project or the Crystallography Open Database and relaxing it with the learned potential PET-OMat"}, "values": {"filled_shells": {"Np 6d": {"electrons_per_atom": 1.6, "centre_eV": -4.03, "lower_mark_eV": -4.9, "upper_mark_eV": -2.4}, "Np 5f": {"electrons_per_atom": 3.6, "centre_eV": -1.95, "lower_mark_eV": -3.6, "upper_mark_eV": -0.5}, "O 2p": {"electrons_per_atom": 4.7, "centre_eV": -2.79, "lower_mark_eV": -4.5, "upper_mark_eV": -1.1}}, "shares_within_0.3_eV_of_the_valence_band_top_percent": {"Np 5f": 59, "O 2p": 38, "Np 6d": 1, "the rest": 2}, "shares_within_0.3_eV_of_the_conduction_band_bottom_percent": {"Np 5f": 89, "O 2p": 9, "the rest": 2}, "shares_of_the_highest_filled_state_percent": {"Np 5f": 56, "O 2p": 42, "the rest": 2}, "shares_of_the_lowest_empty_state_percent": {"Np 5f": 91, "O 2p": 7, "the rest": 1}}, "ground_state": {"method": "r²SCAN+U", "program": "dft", "energy_above_hull_meV_per_atom": 48, "magnetic_order": "antiferromagnetic", "kind_of_order_is_decided_in_this_method": false}, "notes_on_the_results": {"notes": ["The remaining notes are on the crystal's structure and ground state.", "The crystal's relaxation began in space group R-3m with 12 atoms in the primitive cell, and didn't keep that symmetry.", "The magnetic order is undecided, since the lowest states are too close to rank with confidence.", "The electrons with a U may settle in several states, and this is the lowest that a search found in this cell. An order of f orbitals can distort a crystal far more here than it really does."]}, "run_times": {"this_property": ["r²SCAN+U single point with density of states, 2 runs (12 atoms, 147 k-points, 1,280-point k-mesh for the density of states, spin-polarised): 51 to 54 s each on 16 vCPUs (AMD EPYC).", "Of these, the runs added for the analysis of the shells (methods run: r²SCAN+U) used 14 vCPU-minutes.", "Of these, the runs added for the analysis of the band edges (methods run: r²SCAN+U) used 14 vCPU-minutes.", "A calculation may also rest on runs that weren't added for it."]}}